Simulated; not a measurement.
{"what": "The passage of one Zr atom through monolayer 1H-MoTe₂ with one Mo vacancy.", "series": ["Metals through monolayer 1H-MoTe₂ with one Mo vacancy (the metal changes)", "Zr through openings in monolayer 1H-MoTe₂ (the opening changes)", "Zr through sheets with one metal vacancy (the sheet changes)"], "method": "Plane-wave PAW DFT in our DFT code, with a smooth cutoff about 450 eV, Gaussian smearing of 0.01 eV, a dipole correction and a search for lower electronic states at each minimum and top. Structures, and every value that names no other method, are from r²SCAN+rVV10 on Γ alone, at its own lattice constant. The values of HSE06+rVV10, rev-vdW-DF2, RPBE are single points at those structures, and not their own minima or saddles. HSE06's rVV10 has our DFT code's own fitted damping. RPBE has no dispersion. VASP 6.6.1 repeated r²SCAN+rVV10's single points with its own PAW datasets, at 600 eV. Each value under energies includes the change that r²SCAN+rVV10 gave on a Γ-centred 3×3 k-mesh. The periodic cell is neutral, with one guest, and the sheet free-standing, with no substrate, metal film or field. Energies are static, with no zero-point or thermal terms, and with collinear spin and no spin–orbit coupling.", "search": "The learned potential PET-MAD-S 1.6 proposed the structures: it dropped the atom on up to ten spots of each face (or of one, where they're alike) and put it at 16 random places in the sheet, all within 2.6 Å of the defect's middle, and relaxed 2 ways through, of which 1 had its minima relaxed in DFT. The minima and tops given here were then relaxed in r²SCAN+rVV10, with every atom free and the cell fixed, the tops by a climbing elastic band. The atom was also dropped into the widest channel in r²SCAN+rVV10 itself. The path is the lowest over all those hops, which may be joined through copies by symmetry. Hops that looked far lower than the highest weren't climbed. No path was tried on which the atom stays behind in place of one of the sheet's, so a lower route may exist.", "lab_check": "The barriers are unchecked, as we found no measured one for a metal's passage through a known opening. Against related measurements, mostly on supported sheets or bulk crystals, r²SCAN+rVV10 missed two of our marks. Taking a top under the free atom's energy plus 0.3 eV as passable, it gave 4 of 5 reported outcomes (3 of them inferred with DFT's help), but not the only one that was blocked, Au at bilayer silica. For K on graphene it gave a binding 46% (0.46 eV) stronger, and a height just over 7% lower, than those on graphite, against marks of 25% and 7%. It met our marks on 6 bond lengths in graphene's holes (1.2% off on average; 4 are EXAFS fits of N-doped carbon powders) and on adatoms' sites and magnetism (5 of 6 right, but not Co's site).", "known_errors": "The search can miss a lower path or minimum. A second one, with other random starts and twice the effort, moved 5 of 58 random cases' barriers by over 0.1 eV: one down by 0.4 eV (53%), and four up by 8 to 14%. Another learned potential led DFT to a barrier over 0.1 eV lower in 2 of 27 (by 4 to 5%), and to such a deeper minimum in 1 of 28 (by 7% of its binding). Cells about twice as large moved 10 barriers by 0.05 eV on average (1.5% of their mean, but 45% of the smallest), and their binding energies by up to 7%, though the cases that depend most on the k-mesh weren't among them. In 4 cases VASP, on the same structures, differed by up to 0.02 eV in the barrier (at most 8%) and up to 0.13 eV in the binding energy (29% of that one).", "definitions": "A minimum counts if the guest has pulled none of the sheet's atoms from its place and lies within 3.4 Å of the defect's axis, or else only where no other was found. A landing is the lowest such one that an atom dropped from that side relaxed into, which can lie within the sheet, or at which the proposed paths stopped at over 2.3 Å from the middle on that side, if the way from there has the same top. A barrier is the path's top over that landing, so it leaves out the energy to get away again afterwards. The binding energy is the free atom's and the empty sheet's, less that of the deepest minimum that counts, which needn't lie on the path. A height is over the sheet's middle plane, as that lies about the atom. The solid metal is hcp Zr.", "empty_sheet": {"cell": "Te42Mo20", "unstrained_lattice_constant_A": 3.54, "faces_are_alike": true, "widest_straight_channel_radius_to_the_nuclei_A": 2.06, "cell_moment_muB": {"r²SCAN+rVV10": 4.0, "HSE06+rVV10": 4.0, "rev-vdW-DF2": 4.0, "RPBE": 4.0, "r²SCAN+rVV10 in VASP": 4.0}, "highest_filled_and_lowest_empty_level_from_the_upper_vacuum_eV": {"r²SCAN+rVV10": [-4.87, -4.43], "HSE06+rVV10": [-5.09, -4.28]}, "about": "This is the lowest form that was found from starts near the plain cut. One whose atoms have hopped to other sites could be lower.", "largest_move_as_the_opening_relaxed_A": 0.32}, "free_atom_moment_muB": {"r²SCAN+rVV10": 4.0, "HSE06+rVV10": 4.0, "rev-vdW-DF2": 2.0, "RPBE": 2.0, "r²SCAN+rVV10 in VASP": 4.0}, "outcome": "A trap lies on the path, out of which the atom has to climb about 6.4 eV in r²SCAN+rVV10, more than the barrier from above. In r²SCAN+rVV10 the opening holds the atom 8.7 eV more tightly than the perfect sheet does, so getting away costs more than passing.", "energies": {"barrier_from_above_eV": {"r²SCAN+rVV10": 0.37, "HSE06+rVV10": 0.2, "rev-vdW-DF2": 0.67, "RPBE": 0.65}, "binding_energy_eV": {"r²SCAN+rVV10": 10.9, "HSE06+rVV10": 11.56, "rev-vdW-DF2": 10.98, "RPBE": 10.13, "r²SCAN+rVV10 in VASP": 10.85}, "top_over_the_free_atom_eV": {"r²SCAN+rVV10": -4.47, "HSE06+rVV10": -5.0, "rev-vdW-DF2": -4.53, "RPBE": -3.78}, "top_over_the_deepest_minimum_eV": {"r²SCAN+rVV10": 6.43, "HSE06+rVV10": 6.56, "rev-vdW-DF2": 6.45, "RPBE": 6.35}, "deepest_minimum_over_the_solid_metal_eV": {"r²SCAN+rVV10": -4.94}, "top_over_the_solid_metal_eV": {"r²SCAN+rVV10": 1.49}, "deepest_minimum_over_an_adatom_on_the_perfect_sheet_eV": {"r²SCAN+rVV10": -8.65, "HSE06+rVV10": -8.97, "rev-vdW-DF2": -8.59, "RPBE": -8.36}, "top_over_an_adatom_on_the_perfect_sheet_eV": {"r²SCAN+rVV10": -2.22, "HSE06+rVV10": -2.42, "rev-vdW-DF2": -2.14, "RPBE": -2.01}}, "agreement": {"barrier_from_above": "The 4 functionals span 0.47 eV (127% of r²SCAN+rVV10's value), and agree on the sign.", "binding_energy": "The 4 functionals span 1.43 eV (13% of r²SCAN+rVV10's value), and agree on the sign.", "top_over_the_free_atom": "The 4 functionals span 1.22 eV (27% of r²SCAN+rVV10's value), and agree on the sign."}, "landing_from_above": {"height_A": 3.15, "nearest_neighbours_A": {"Te": [2.66, 2.66, 2.67]}, "guest_hirshfeld_moment_muB": 0.67, "guest_bader_charge_e": 1.32, "largest_move_of_a_sheet_atom_A": 0.5, "cell_moment_muB": {"r²SCAN+rVV10": 2.0, "HSE06+rVV10": 2.0, "rev-vdW-DF2": 2.0, "RPBE": 2.0, "r²SCAN+rVV10 in VASP": 2.0}, "highest_filled_and_lowest_empty_level_from_the_upper_vacuum_eV": {"r²SCAN+rVV10": [-4.21, -3.88], "HSE06+rVV10": [-4.5, -3.84]}}, "deepest_minimum": {"height_A": -0.0, "nearest_neighbours_A": {"Te": [2.84, 2.84, 2.84, 2.84, 2.87, 2.87]}, "guest_hirshfeld_moment_muB": 0.13, "guest_bader_charge_e": 1.61, "largest_move_of_a_sheet_atom_A": 0.44, "cell_moment_muB": {"r²SCAN+rVV10": 2.0, "HSE06+rVV10": 2.0, "rev-vdW-DF2": 0.0, "RPBE": 2.0, "r²SCAN+rVV10 in VASP": 2.0}, "highest_filled_and_lowest_empty_level_from_the_upper_vacuum_eV": {"r²SCAN+rVV10": [-5.06, -4.78], "HSE06+rVV10": [-5.31, -4.63]}}, "top_of_the_path": {"height_A": 2.37, "nearest_neighbours_A": {"Te": [2.69, 2.69, 2.69]}, "guest_hirshfeld_moment_muB": 1.0, "guest_bader_charge_e": 1.31, "largest_move_of_a_sheet_atom_A": 0.91, "cell_moment_muB": {"r²SCAN+rVV10": 2.0, "HSE06+rVV10": 2.0, "rev-vdW-DF2": 3.29, "RPBE": 2.0}, "highest_filled_and_lowest_empty_level_from_the_upper_vacuum_eV": {"r²SCAN+rVV10": [-4.65, -4.24], "HSE06+rVV10": [-5.01, -4.19]}, "energy_of_bending_the_sheet_alone_eV": 1.63}, "path": {"about": "From above to below, in r²SCAN+rVV10, without the finer mesh. Energies count from the landing from above, and the images' include the smearing's entropy.", "steps": [{"minimum_eV": 0.0, "height_A": 3.15, "nearest_neighbours_A": {"Te": [2.66, 2.66, 2.67]}}, {"hop": "climbed", "top_eV": 0.35, "images_height_A": [3.15, 2.37, 1.59, 0.91, 0.41, 0.18, -0.0], "images_eV": [0.0, 0.35, -0.54, -3.5, -5.22, -5.86, -6.09], "images_cell_moment_muB": [2.0, 2.0, 2.0, 2.0, 2.0, 2.0, 2.0]}, {"minimum_eV": -6.09, "height_A": -0.0, "nearest_neighbours_A": {"Te": [2.84, 2.84, 2.84, 2.84, 2.87, 2.87]}}, {"hop": "a copy of another by symmetry", "top_eV": 0.35, "images_height_A": [0.0, -0.18, -0.41, -0.91, -1.59, -2.37, -3.15], "images_eV": [-6.09, -5.86, -5.22, -3.5, -0.54, 0.35, 0.0], "images_cell_moment_muB": [2.0, 2.0, 2.0, 2.0, 2.0, 2.0, 2.0]}, {"minimum_eV": 0.0, "height_A": -3.15, "nearest_neighbours_A": {"Te": [2.66, 2.66, 2.67]}}], "crosses_this_far_from_the_axis_A": 0.1}, "structures": {"about": "Cartesian positions in Å, from r²SCAN+rVV10, of the guest and of 24 of the sheet's atoms about its way.", "cell": [[15.928, 3.065, 0.0], [-10.619, 12.261, 0.0], [0.0, 0.0, 18.0]], "empty": ["Te 1.80 -1.00 1.67", "Te 1.80 -1.00 -1.67", "Mo -1.86 3.22 0.00", "Te 0.00 1.91 1.51", "Te 0.00 1.90 -1.51", "Te -1.76 5.14 1.86", "Te -1.76 5.14 -1.86", "Mo 3.71 -0.03 0.00", "Mo 1.85 3.23 0.00", "Te 3.54 2.03 1.79", "Te 3.54 2.03 -1.79", "Te -3.57 -4.09 1.83", "Te -3.57 -4.09 -1.83", "Mo -1.83 -3.14 0.00", "Te 0.00 -4.06 1.80", "Te 0.00 -4.06 -1.80", "Mo -3.72 -0.03 0.00", "Te -1.80 -1.00 1.67", "Te -1.80 -1.00 -1.67", "Te -3.55 2.03 1.79", "Te -3.55 2.03 -1.79", "Mo 1.83 -3.14 0.00", "Te 3.58 -4.09 1.83", "Te 3.57 -4.09 -1.83"], "landing_from_above": ["Zr 0.00 -0.01 3.26", "Te 2.02 -1.16 1.94", "Te 1.69 -0.97 -1.54", "Mo -1.86 3.15 0.00", "Te -0.02 2.25 1.86", "Te 0.00 1.97 -1.58", "Te -1.80 5.17 1.81", "Te -1.77 5.12 -1.84", "Mo 3.68 -0.02 0.03", "Mo 1.82 3.19 0.02", "Te 3.56 2.06 1.79", "Te 3.51 2.03 -1.78", "Te -3.60 -4.15 1.83", "Te -3.55 -4.10 -1.84", "Mo -1.85 -3.18 0.02", "Te 0.01 -4.11 1.79", "Te 0.01 -4.06 -1.78", "Mo -3.66 0.03 0.00", "Te -1.96 -1.12 1.86", "Te -1.71 -0.99 -1.58", "Te -3.57 2.05 1.80", "Te -3.54 2.04 -1.83", "Mo 1.86 -3.17 0.03", "Te 3.61 -4.16 1.83", "Te 3.56 -4.09 -1.84"], "deepest_minimum": ["Zr -0.04 0.03 0.00", "Te 1.87 -1.08 1.83", "Te 1.87 -1.08 -1.83", "Mo -1.80 3.10 0.00", "Te 0.00 2.17 1.86", "Te 0.00 2.17 -1.86", "Te -1.78 5.13 1.80", "Te -1.78 5.13 -1.80", "Mo 3.65 -0.05 0.00", "Mo 1.76 3.19 0.00", "Te 3.52 2.04 1.76", "Te 3.52 2.04 -1.76", "Te -3.58 -4.12 1.84", "Te -3.58 -4.12 -1.84", "Mo -1.88 -3.12 0.00", "Te 0.00 -4.07 1.76", "Te 0.00 -4.07 -1.76", "Mo -3.59 0.00 0.00", "Te -1.87 -1.08 1.86", "Te -1.87 -1.08 -1.86", "Te -3.54 2.04 1.80", "Te -3.54 2.04 -1.80", "Mo 1.88 -3.13 0.00", "Te 3.59 -4.13 1.83", "Te 3.59 -4.13 -1.83"], "top_of_the_path": ["Zr 0.02 -0.01 2.60", "Te 2.30 -1.33 2.10", "Te 1.69 -0.97 -1.42", "Mo -1.85 3.18 0.07", "Te 0.00 2.62 2.07", "Te 0.00 1.99 -1.49", "Te -1.83 5.27 1.79", "Te -1.78 5.09 -1.84", "Mo 3.71 -0.05 0.08", "Mo 1.81 3.25 0.06", "Te 3.56 2.07 1.80", "Te 3.47 2.01 -1.74", "Te -3.66 -4.23 1.81", "Te -3.54 -4.09 -1.86", "Mo -1.89 -3.19 0.06", "Te 0.01 -4.11 1.81", "Te 0.02 -4.00 -1.74", "Mo -3.69 -0.01 0.07", "Te -2.28 -1.31 2.07", "Te -1.72 -0.99 -1.48", "Te -3.60 2.06 1.83", "Te -3.49 2.00 -1.77", "Mo 1.91 -3.18 0.08", "Te 3.68 -4.24 1.81", "Te 3.55 -4.10 -1.84"]}, "run_times": ["relaxation with r²SCAN+rVV10 in our DFT code (3 atoms): 9 s on 8 vCPUs (AMD EPYC).", "starting structures, relaxed by the learned potential PET-MAD-S 1.6 (62 atoms): 40 s on 4 vCPUs (AMD EPYC).", "r²SCAN+rVV10 relaxations in our DFT code, with searches for lower electronic states, 25 runs (62 to 63 atoms): 270 to 3,259 s each on 16 vCPUs (AMD EPYC, Intel Xeon, Intel Xeon Platinum 8488C).", "a search for resting places and paths, by the learned potential PET-MAD-S 1.6 (63 atoms): 198 s on 8 vCPUs (AMD EPYC).", "r²SCAN+rVV10 climbing elastic band in our DFT code, with a search for lower electronic states at its top (63 atoms): 1,466 s on 16 vCPUs (AMD EPYC).", "single points in our DFT code, with searches for lower electronic states, by r²SCAN+rVV10, rev-vdW-DF2, RPBE, 5 runs (1 to 63 atoms): 116 to 3,013 s each on 16 vCPUs (AMD EPYC, AMD EPYC 9755, Intel Xeon).", "HSE06+rVV10 single point in our DFT code, started from r²SCAN+rVV10's, with searches for lower electronic states, 3 runs (63 atoms): 83 to 114 s each on one H100.", "single points in our DFT code, with searches for lower electronic states, by r²SCAN+rVV10 (62 atoms): 1,160 s on 16 vCPUs (Intel Xeon).", "HSE06+rVV10 single point in our DFT code, started from r²SCAN+rVV10's, with searches for lower electronic states, 2 runs (1 to 62 atoms): 15 to 86 s each on one H200.", "r²SCAN+rVV10 single points of the free atom in our DFT code, from 2 starts of its spin, with searches for lower electronic states (1 atoms): 251 s on 8 vCPUs (Intel Xeon).", "rev-vdW-DF2 single points of the free atom in our DFT code, from 2 starts of its spin, with searches for lower electronic states (1 atoms): 97 s on 8 vCPUs (AMD EPYC).", "RPBE single points of the free atom in our DFT code, from 2 starts of its spin, with searches for lower electronic states (1 atoms): 145 s on 8 vCPUs (Intel Xeon).", "HSE06+rVV10 single points of the free atom in our DFT code, from 2 starts of its spin, with searches for lower electronic states (1 atoms): 185 s on 8 vCPUs (AMD EPYC).", "r²SCAN+rVV10 relaxation of the solid metal in our DFT code (2 atoms): 18 s on 8 vCPUs (Intel Xeon)."]}